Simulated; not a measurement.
{"formula": "LaAu3In4", "space_group": "P4/mmm", "property": "surface energy and work function", "of": {"face": "(1 1 2)", "termination": "Au, with 2 In at 0.39 Å beneath it as cut"}, "method": {"name": "r²SCAN on a slab", "program": "dft", "known_error": "In our r²SCAN tests, work functions were 0.2 eV too low on average and up to 0.7 (37 faces of 16 crystals), and five elements' mean surface energies within 21% of measurement; compounds' are untested."}, "notes": ["The surface stress is rough: in our test on one face of a metal, it went from 0.8 to 1.9 N/m with the mesh and the thickness.", "The cut breaks 11.1 Au–In (2.79 to 2.82 Å), 8.3 In–In (3.20 to 3.37 Å), 5.5 La–Au (3.47 Å) and 5.5 La–In (3.73 Å) bonds per nm², for the two new faces together.", "The slab is bare and stoichiometric. A learned potential (PET-OMat) chose its cut and starting positions, from which r²SCAN relaxed it. A reconstruction may have been missed, and no other thickness was tried.", "The values leave out spin–orbit coupling."], "values": {"surface_energy_J_per_m2": 0.74, "work_function_eV": 4.09, "tensile_surface_stress_averaged_over_directions_N_per_m": 1.3, "outer_atoms_move_out_from_slab_middle_A": {"Au": -0.57}}, "structure": {"cell": {"a": 4.527, "c": 9.305}, "sites": [["La", "1a", 0, 0, 0], ["Au", "1b", 0, 0, 0.5], ["Au", "2h", 0.5, 0.5, 0.1437], ["In", "4i", 0, 0.5, 0.3191]], "relaxed_in": "r²SCAN", "starting_structure": "a calculated one from the Alexandria database", "slab": {"atoms": 32, "thickness_A": 10.5, "surface_cell": {"a": 6.4, "b": 11.29, "gamma": 90.0}}}, "ground_state": {"method": "r²SCAN", "program": "dft", "energy_above_hull_meV_per_atom": 2, "magnetic_order": "none"}, "run_times": {"this_property": ["The learned potential PET-OMat, first guess at the structure, which DFT may not use (8 atoms): 10 s on 4 vCPUs (Intel Xeon).", "The learned potential PET-OMat, screening and relaxations of candidate slabs, 3 runs (at most 112 atoms): from 44 s (1 face) to 8.4 min (12 faces) on 16 vCPUs (AMD EPYC), summing to 11 min.", "r²SCAN relaxation in a fixed cell (32 atoms, 24 k-points, cell with vacuum, 5 steps): 61 s on 16 vCPUs (AMD EPYC).", "r²SCAN relaxation in a fixed cell (24 atoms, 32 k-points, cell with vacuum, 4 steps): 1.7 min on 4 vCPUs (Intel Xeon 6975P-C).", "r²SCAN single point, 4 runs: from 35 s (8 atoms, 1,080 k-points) to 4.1 min (24 atoms, 72 k-points, cell with vacuum) on 4 vCPUs, summing to 8.3 min.", "r²SCAN relaxation in a fixed cell, 3 runs (cell with vacuum): from 28 s (16 atoms, 64 k-points, 5 steps) to 69 s (24 atoms, 32 k-points, 6 steps) on 16 vCPUs (Intel Xeon), summing to 2.2 min.", "r²SCAN single point, 4 runs: from 24 s (16 atoms, 567 k-points) to 48 s (24 atoms, 72 k-points, cell with vacuum) on 16 vCPUs (Intel Xeon), summing to 2.1 min.", "r²SCAN single point (8 atoms, 1,008 k-points): 24 s on 4 vCPUs (Intel Xeon).", "Together these used 5.0 vCPU-hours.", "These runs were for 5 cuts of its faces together."]}}